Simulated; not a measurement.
{"formula": "Y2Pt4In3Si", "space_group": "P-4m2", "property": "electric field gradients and quadrupole couplings", "method": {"name": "r²SCAN", "program": "dft", "known_error": "These runs use's own PAW data, which differ from the ground state's."}, "notes": ["The gradients are for atoms at rest. Vzz is the tensor's principal value of largest size. A coupling is the size of eQVzz/h, for the isotope's tabulated quadrupole moment Q (Stone, IAEA, INDC(NDS)-0833, 2021). A site's number counts its element's sites in the structure's order.", "Spin–orbit coupling is left out, which can move the gradients at and beside Pt and In. In our tests it moved some heavy elements' by next to nothing, and Bi's in Bi₂Se₃ by over half."], "caution": "Some of these results are doubtful; see the notes after them.", "values": {"sites": {"Y": {"Vzz_1e21_V_per_m2": 6.95, "asymmetry": 0.19}, "Pt1": {"Vzz_1e21_V_per_m2": 7.74, "asymmetry": 0.0, "Vzz_axis": "along c"}, "Pt2": {"Vzz_1e21_V_per_m2": 7.89, "asymmetry": 0.0, "Vzz_axis": "along c"}, "Pt3": {"Vzz_1e21_V_per_m2": -3.88, "asymmetry": 0.76, "Vzz_axis": "at right angles to c"}, "In1": {"Vzz_1e21_V_per_m2": -10.3, "asymmetry": 0.0, "isotope": "115In", "quadrupole_coupling_size_MHz": 192, "highest_NQR_line_MHz": 32.0}, "In2": {"Vzz_1e21_V_per_m2": -10.5, "asymmetry": 0.08, "isotope": "115In", "quadrupole_coupling_size_MHz": 197, "highest_NQR_line_MHz": 32.7}, "Si": {"Vzz_1e21_V_per_m2": -0.89, "asymmetry": 0.0}}}, "structure": {"cell": {"a": 4.216, "c": 11.528}, "sites": [["Y", "2g", 0, 0.5, 0.2723], ["Pt", "1a", 0, 0, 0], ["Pt", "1b", 0.5, 0.5, 0], ["Pt", "2g", 0, 0.5, 0.6325], ["In", "1c", 0.5, 0.5, 0.5], ["In", "2g", 0, 0.5, 0.8592], ["Si", "1d", 0, 0, 0.5]], "relaxed_in": "r²SCAN", "starting_structure": "a guess, made by putting other elements into a known structure and scaling its cell"}, "ground_state": {"method": "r²SCAN", "program": "dft", "energy_above_hull_meV_per_atom": 229, "magnetic_order": "none"}, "notes_on_the_results": {"notes": ["At Pt3, a coarser mesh of k-points changes the gradient by 5%.", "By Löwdin's projections in the DFT code, Pt1's d orbitals hold 9.08 electrons, and dxy + dx²−y² − (dxz + dyz)/2 − dz² is −0.03, with z along the axis of Vzz; Pt2's d orbitals hold 9.07 electrons, and dxy + dx²−y² − (dxz + dyz)/2 − dz² is −0.02, with z along the axis of Vzz; Pt3's d orbitals hold 9.04 electrons, and dxy + dx²−y² − (dxz + dyz)/2 − dz² is +0.03, with z along the axis of Vzz. These counts move charge from anions to cations, so they compare only between sites with like neighbours, and to about 0.03 electron. A positive imbalance makes Vzz more positive, but uneven p orbitals, which aren't counted, often outweigh it.", "The gradient at Pt1, Pt2 and Pt3 is what is left of large parts that cancel.", "At Y, In1, In2 and Si, a coarser mesh of k-points may change the gradient by up to a quarter, or by 0.04 × 10²¹ V/m² where it is small.", "We haven't compared a gradient at Pt1, Pt2 and Pt3 with measurement, so the known error doesn't cover it."]}, "run_times": {"this_property": ["r²SCAN single point with electric field gradients (10 atoms, 1,960 k-points): 83 s on 4 vCPUs (Intel Xeon).", "r²SCAN single point with electric field gradients on a coarser k-mesh as a check (10 atoms, 968 k-points): 81 s on 4 vCPUs (Intel Xeon).", "r²SCAN single point (10 atoms, 432 k-points): 33 s on 4 vCPUs (AMD EPYC).", "Together these used 13 vCPU-minutes."]}}